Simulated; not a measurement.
{"formula": "Zr12AuIn3", "space_group": "P4/mmm", "property": "optical response and colour of a metal", "method": {"name": "r²SCAN", "program": "dft", "known_error": "In our tests on 21 metals, its reflectance near 633 nm missed the measured one by 4 percentage points in the median, but by 19 to 28 in copper, TiN and AuAl₂, and in an earlier test by 38 in VN."}, "notes": ["The spectrum is that of independent particles, without local fields or spin–orbit coupling. The free electrons' damping isn't calculated, but taken as 0.1 eV. The transitions between bands are smeared by 0.1 eV, and their lifetimes, which would smooth peaks and dips, are left out.", "A reflectance is a flat surface's at normal incidence, and the colour is that of its mirror reflection in daylight. They and ε are means over polarisations. The film is free-standing and has that mean ε, and the sunlight is AM1.5G. The sphere is far smaller than the wavelength, and a value for a range is a mean over photon energy.", "The lowest plasmon is taken as the first energy at which ε₁ rises through zero with an ε₂ under 2, or under 5 if that zero is sharp. The strongest peak of energy loss can lie far higher. Over 8 eV ε₁ often grazes zero, so the plasmon can be many eV wide, and another zero could have counted. Its energy hasn't been tested against measurement."], "structure": {"cell": {"a": 4.438, "c": 17.796}, "sites": [["Zr", "1a", 0, 0, 0], ["Zr", "1b", 0, 0, 0.5], ["Zr", "2g", 0, 0, 0.2464], ["Zr", "4i", 0, 0.5, 0.1213], ["Zr", "4i", 0, 0.5, 0.3741], ["Au", "1c", 0.5, 0.5, 0], ["In", "1d", 0.5, 0.5, 0.5], ["In", "2h", 0.5, 0.5, 0.2466]], "relaxed_in": "r²SCAN", "starting_structure": "a calculated one from the Alexandria database"}, "values": {"unscreened_plasma_energy_of_free_electrons_eV": 3.16, "least_unscreened_plasma_energy_over_polarisations_eV": 2.91, "polarisation_of_plasmon_and_onset": "across c", "lowest_plasmon_eV": 15.79, "interband_onset_eV": null, "reflectance_percent": {"450 nm": 51, "550 nm": 57, "633 nm": 60, "650 nm": 61}, "permittivity_at_633_nm": {"ε1": -6.2, "ε2": 20}, "interband_ε2": {"0.5 eV": 68, "0.75 eV": 70, "1 eV": 53, "1.25 eV": 41, "1.5 eV": 31, "2 eV": 20, "3 eV": 14, "5 eV": 6.1}, "plasmonic_quality_−ε1/ε2_at_633_nm": 0.31, "colour_CIELAB": {"L*": 81, "a*": 0, "b*": 5, "C*": 5}, "sunlight_absorbed_by_an_opaque_piece_percent": 37, "daylight_through_a_10_nm_film_percent": 24, "width_of_hyperbolic_range_eV": 0.0, "absorption_of_a_small_sphere_in_water_um2_per_um3": {"400 to 700 nm": 17, "700 to 1350 nm": 4.1}, "mean_interband_ε2_from_800_to_2500_nm": 52}, "ground_state": {"method": "r²SCAN", "program": "dft", "energy_above_hull_meV_per_atom": 28, "magnetic_order": "none"}, "notes_on_the_results": {"notes": ["The free electrons' plasma energy is 3.16 eV (3.3 across c and 2.9 along c). The plasmon is given for light polarised across c, where the crystal conducts best. That polarisation's ε₁ first rises through zero at 0.62 eV, but with an ε₂ of 72 that is too damped to count as a plasmon. The lowest zero that is sharp, or has little loss, is the plasmon at 15.79 eV.", "Up to 8 eV, the mean ε₂ of the transitions between bands has a local peak of 9.0 at 7.0 eV. For light polarised across c, the ε₂ of the transitions between bands is already over 1 at 0.3 eV, the lowest energy that is looked at, so no onset is given. A clear window, in which it stays under 1 just above the plasmon, is looked for only where the plasmon lies under 5 eV.", "The absorption of a small sphere of it in water has no strong, clear peak between 0.5 and 5 eV, but rises to 81 μm² per μm³ by 5 eV. The sphere's plasmon needs ε₁ near −3.5 and a small ε₂.", "From 6.20 eV to 6.41 eV, ε₁ is negative for one polarisation and positive for another, and that is the widest of several such stretches. But to count as hyperbolic it has to be larger in size than ε₂ in both, and no such range is 0.05 eV wide. Within that stretch it comes nearest at 6.32 eV, where ε is −0.60 + 6.6i across c and 0.37 + 6.9i along c."]}, "run_times": {"this_property": ["r²SCAN single point with independent-particle optics (16 atoms, 196 k-points, 98-point k-mesh for the optics, 262 bands, k·p interpolation between the k-points): 2.3 min on 4 vCPUs (AMD EPYC)."]}}